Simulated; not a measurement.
{"formula": "ZnWO4", "space_group": "P2/c", "property": "vacancy", "of": {"defect": "W vacancy", "charge": 0}, "method": {"name": "r²SCAN supercell, relaxed in a fixed cell", "program": "dft", "known_error": "In 25 pure metals the vacancy's energy was 0.3 eV from the measured one on average and up to 1.1 eV off, and five vacancies other than O's in compounds with a gap were 0.2 to 1.1 eV too low; no alloy or metallic compound was checked, and of magnetic compounds only two oxides, whose O vacancies were 0.3 and 0.9 eV too high."}, "notes": ["Those differ slightly, which adds to the error of any difference between the runs, and can by itself fail a check.", "It is in a supercell of 96 atoms that repeats every 11.0 Å.", "In the compound the chemical potential of W is at most its element's, and wherever it is lower, the vacancy costs less by as much.", "Only the neutral defect was calculated, though in a crystal with a gap a charged one may cost less.", "The values leave out spin–orbit coupling.", "The remaining notes are on the crystal's structure and ground state.", "In a wide-gap oxide of Ti, V, Nb, Ta, Mo or W, the gap in r²SCAN is typically 0 to 15% below the measured edge of absorption, by our tests."], "caution": "Some of these results are doubtful; see the notes after them.", "structure": {"cell": {"a": 4.675, "b": 5.725, "c": 4.912, "beta": 90.56}, "sites": [["Zn", "2e", 0, 0.1795, 0.25], ["W", "2f", 0.5, 0.683, 0.25], ["O", "4g", 0.2438, 0.124, 0.5969], ["O", "4g", 0.2832, 0.394, 0.0635]], "relaxed_in": "r²SCAN", "starting_structure": "a measured one from the Crystallography Open Database"}, "values": {"formation_energy_with_its_atom_put_in_its_element_eV": 13.68, "the_same_with_no_atom_moved_eV": 18.68, "element_as": "bcc W (space group Im-3m)", "change_of_net_moment_muB": null}, "ground_state": {"method": "r²SCAN", "program": "dft", "energy_above_hull_meV_per_atom": 0, "magnetic_order": "none"}, "notes_on_the_results": {"notes": ["Relaxing moves the nearest atoms: 6 O by between 1.14 Å inwards and 0.32 Å outwards. That counts only the distance from the site, and the whole move is up to 1.78 Å. The distances that shorten by 0.4 Å or more, to under 3.6 Å, are 1 O–O from 2.82 to 1.26 Å, 1 O–O from 2.82 to 1.47 Å, 1 O–W from 3.82 to 3.12 Å, 1 O–W from 4.68 to 3.53 Å, 1 O–Zn from 3.95 to 2.95 Å, 1 O–O from 2.77 to 2.30 Å and 4 more, which may include new bonds.", "Some of its spins oppose each other, with up to 0.7 μB on one atom. A state with another net moment lies within 0.01 eV of this one, so its moment is unsure. The crystal's gap in r²SCAN is 3.29 eV, and the vacancy leaves 1.0 electrons in it, about 0.3 eV above the valence band, and 1.0 empty states in it, about 1.5 eV above the valence band, and 1.0 empty states in it, about 2.1 eV above the valence band.", "Many real oxides, nitrides and halides trap a hole on one or two anions beside a cation's vacancy, and a functional without exact exchange tends to spread it. So such a vacancy's empty levels may lie much deeper in the gap, and nothing here shows that it is a shallow acceptor.", "A learned potential (PET-OMat) gave DFT its first guess. It also pushed the atoms around this vacancy to look for other minima, and the lowest that it reached in that way led DFT to a higher form. Six further starting structures for DFT had a new bond or two between the vacancy's anions. Those gave no clearly lower form. Each guess in which two O had paired was also relaxed with spin on them from its first step. That gave the lowest form. Such a search can miss a still lower form. Also relaxed: the same site from a starting structure with bonded anions, 0.29 eV higher (its largest move is O's 1.89 Å, its shortest new contact is O–O at 1.32 Å and its highest filled level lies about 0.9 eV above the valence band); the same site from a pushed guess, 0.40 eV higher (its largest move is O's 1.86 Å and its shortest new contact is O–O at 1.26 Å); the same site from a starting structure with bonded anions, 0.44 eV higher (its largest move is O's 2.12 Å, its shortest new contact is O–O at 1.28 Å and its highest filled level lies about 0.3 eV above the valence band); the same site from a starting structure with bonded anions, 0.95 eV higher; the same site from a starting structure with bonded anions, 2.11 eV higher; the same site from a starting structure with bonded anions, 3.48 eV higher; the same site from a starting structure with bonded anions, 3.94 eV higher; the same site from the undistorted crystal, 4.30 eV higher. Part of that comparison is only on the relaxation's coarser k-points.", "The remaining notes are on the crystal's structure and ground state.", "Learned potentials relaxed some other structures of this formula and put them higher, and DFT didn't calculate them, so one may still be lower."]}, "run_times": {"this_property": ["The learned potential PET-OMat, relaxations of a supercell with a vacancy (95 atoms, 1 defect position): 2.2 min on 16 vCPUs (AMD EPYC).", "r²SCAN relaxation in a fixed cell, 15 runs (9 k-points): from 96 s (95 atoms, 9 steps) to 8.5 min (95 atoms, spin-polarised, 13 steps) on 16 vCPUs, summing to 57 min.", "r²SCAN single point, 18 runs (95 atoms): from 34 s (9 k-points) to 3.8 min (16 k-points, spin-polarised) on 16 vCPUs, summing to 28 min.", "r²SCAN single point, 5 runs: from 4 s (12 atoms, 72 k-points) to 9.2 min (95 atoms, 9 k-points, spin-polarised) on 4 vCPUs (Intel Xeon), summing to 21 min.", "r²SCAN single point (95 atoms, 9 k-points, spin-polarised): 2.5 min on 16 vCPUs (AMD EPYC).", "Together these used 25 vCPU-hours.", "Its runs, timed or not, include those on the perfect crystal, but not any shared ones behind its element's energy."]}}